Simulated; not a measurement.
{"formula": "Li3Ba2CdBi4", "space_group": "P-4m2", "property": "plasma frequency and Fermi velocity", "method": {"name": "r²SCAN+rVV10", "program": "The DFT code and BoltzTraP2 26.3.1", "known_error": "In our tests on 28 metals, its plasma frequencies missed the measured ones by 13% in the median and were mostly too high, most of all in the magnets Fe and FeSn, at 1.7 and 2.6 times the measured."}, "notes": ["BoltzTraP2 interpolated the bands from 8694 irreducible k-points. The sums over the Fermi surface are at 300 K, without spin–orbit coupling. The plasma frequency is Drude's, unscreened. All electrons are taken to have one mean free path λ, which isn't calculated. Correlations that make electrons heavier are left out."], "caution": "Some of these results are doubtful; see the notes after them.", "values": {"plasma_frequency_eV": 4.45, "rms_fermi_velocity_1e5_m_per_s": 16.0, "resistivity_times_mean_free_path_1e-16_ohm_m2": 39.6, "lowest_plasma_frequency_eV": 0.16, "highest_plasma_frequency_eV": 5.45, "resistivity_times_mean_free_path_along_best_axis_1e-16_ohm_m2": 26.4, "resistivity_times_mean_free_path_along_worst_axis_1e-16_ohm_m2": null}, "structure": {"cell": {"a": 4.889, "c": 11.921}, "sites": [["Li", "1a", 0, 0, 0], ["Li", "2g", 0, 0.5, 0.3731], ["Ba", "2g", 0, 0.5, 0.7455], ["Cd", "1b", 0.5, 0.5, 0], ["Bi", "1c", 0.5, 0.5, 0.5], ["Bi", "1d", 0, 0, 0.5], ["Bi", "2g", 0, 0.5, 0.1422]], "relaxed_in": "r²SCAN+rVV10", "starting_structure": "a calculated one from the Alexandria database"}, "ground_state": {"method": "r²SCAN+rVV10", "program": "dft", "energy_above_hull_meV_per_atom": 0, "magnetic_order": "none"}, "notes_on_the_results": {"notes": ["The plasma frequency is 5.45 eV in the ab plane and 0.16 along c, with a root mean square of 4.45. On their own k-mesh, these sums have 0.084 states per eV and atom at the Fermi level.", "The resistivity times λ is 26.4 × 10⁻¹⁶ Ω m² in the ab plane and 29000 along c, with a harmonic mean of 39.6. A product of over 999 isn't given as a value, since it is only rough, and the k-mesh's noise can make it far too low.", "A plasma frequency under 0.2 eV may be mostly the k-mesh's noise."]}, "run_times": {"this_property": ["r²SCAN+rVV10 single point with band energies, 17 runs (10 atoms, 192 k-points): from 6 s (bands at 40 k-points) to 2.0 min (bands at 2,173 k-points) on 16 vCPUs, summing to 13 min.", "BoltzTraP2, band interpolation and Boltzmann transport, 5 runs (10 atoms, 4 bands): from 7 s (192 irreducible k-points) to 13 s (1,245 irreducible k-points) on 4 vCPUs (Intel Xeon), summing to 49 s.", "BoltzTraP2, band interpolation and Boltzmann transport, 2 runs (10 atoms, 4 bands): 49 s (3,200 irreducible k-points) and 7.0 min (8,694 irreducible k-points) on 32 vCPUs.", "Together these used 7.7 vCPU-hours."]}}